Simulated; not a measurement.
{"formula": "Pd5Bi", "space_group": "C2/m", "property": "electric field gradients and quadrupole couplings", "method": {"name": "r²SCAN", "program": "our DFT code", "known_error": "In our tests on 74 crystals, 83 quadrupole couplings of various elements lay typically 10% from the measured ones, and within 25% four times in five, though small ones can be far off."}, "notes": ["The gradients are for atoms at rest. Vzz is the tensor's principal value of largest size. A coupling is the size of eQVzz/h, for the isotope's tabulated quadrupole moment Q (Stone, IAEA, INDC(NDS)-0833, 2021, and for Bi arXiv:2503.19488). A site's number counts its element's sites in the structure's order. The gradients are calculated with harder PAW data than usual, which can change the gradients at elements other than Bi by about a tenth.", "Spin–orbit coupling is left out, which can move the gradients at and beside Bi. In our tests it moved some heavy elements' by next to nothing, and Bi's in Bi₂Se₃ by over half."], "caution": "Some of these results are doubtful; see the notes after them.", "structure": {"cell": {"a": 4.916, "b": 8.695, "c": 4.865, "beta": 108.95}, "sites": [["Pd", "2a", 0, 0, 0], ["Pd", "4g", 0, 0.3288, 0], ["Pd", "4h", 0, 0.1655, 0.5], ["Bi", "2d", 0, 0.5, 0.5]], "relaxed_in": "r²SCAN", "starting_structure": "a calculated one from the Alexandria database"}, "values": {"sites": {"Pd1": {"Vzz_1e21_V_per_m2": 7.75, "asymmetry": 0.01, "isotope": "105Pd", "quadrupole_coupling_size_MHz": 124, "highest_NQR_line_MHz": 37.1}, "Pd2": {"Vzz_1e21_V_per_m2": 4.32, "asymmetry": 0.54, "isotope": "105Pd", "quadrupole_coupling_size_MHz": 69.0, "highest_NQR_line_MHz": 19.7}, "Pd3": {"Vzz_1e21_V_per_m2": -3.73, "asymmetry": 0.36, "isotope": "105Pd", "quadrupole_coupling_size_MHz": 59.5, "highest_NQR_line_MHz": 17.4}, "Bi": {"Vzz_1e21_V_per_m2": 3.3, "asymmetry": 0.63, "Vzz_axis": "at 17° to its shortest bond (to Pd)", "isotope": "209Bi", "quadrupole_coupling_size_MHz": 33.7, "highest_NQR_line_MHz": 5.43}}}, "ground_state": {"method": "r²SCAN", "program": "our DFT code", "energy_above_hull_meV_per_atom": 0, "magnetic_order": "none"}, "notes_on_the_results": {"notes": ["At Bi, a coarser mesh of k-points changes the gradient by 6%.", "By Löwdin's projections, Bi's p orbital along the axis of Vzz holds 0.99 electrons, and the two across it 1.02 each on average. These counts move charge from anions to cations, so they compare only between sites with like neighbours, and to about 0.03 electron. In our tests an imbalance of under 0.2 electron followed the gradient poorly.", "The gradient at Pd1, Pd2 and Pd3 is what is left of large parts that cancel. In our repeats of gradients over 0.3 × 10²¹ V/m² that passed our other checks, our DFT code's and VASP's sizes differed by over a quarter at 3 of 36 sites of Pd and 12 of 55 of Pt.", "At Pd1, Pd2 and Pd3, a coarser mesh of k-points may change the gradient by up to a quarter, or by 0.04 × 10²¹ V/m² where it is small."]}, "run_times": {"this_property": ["Our DFT code, r²SCAN single point with electric field gradients, 2 runs (6 atoms, 800 eV cutoff): 42 s (13×13×13 k-mesh) and 1.8 min (4,500 k-points) on 16 vCPUs (AMD EPYC).", "Our DFT code, r²SCAN single point (6 atoms, 10×10×10 k-mesh): 43 s on 4 vCPUs (AMD EPYC).", "Together these used 43 vCPU-minutes."]}}